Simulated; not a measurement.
{"formula": "YMnRuC2", "space_group": "I-4m2", "property": "magnetic moments under pressure", "method": {"name": "r²SCAN, from cells of slightly less and more volume with the shape and atoms relaxed, at 0 K", "program": "dft", "known_error": "In our tests of r²SCAN on three strongly magnetic metals, the net moment's fall with pressure was within 12% of the measured one in two of them, but three times too small in YFe₂, and in 29 crystals whose d ln m/d ln V was 1 or more, another meta-GGA found no magnetic order in half, and typically differed by a factor of two in the rest."}, "notes": ["The remaining notes are on the crystal's structure and ground state.", "r²SCAN can give a metal moments that are too large, or that the real one lacks, and can choose the wrong order."], "caution": "The crystal's structure or ground state is in some doubt; see the notes after the results.", "structure": {"cell": {"a": 3.529, "c": 10.253}, "sites": [["Y", "2a", 0, 0, 0], ["Mn", "2c", 0, 0.5, 0.25], ["Ru", "2d", 0, 0.5, 0.75], ["C", "4e", 0, 0, 0.3559]], "relaxed_in": "r²SCAN", "starting_structure": "a guess, made by putting other elements into a known structure and scaling its cell"}, "values": {"log_moment_slope_with_log_volume": 0.82, "hydrostatic_bulk_modulus_GPa": 155}, "ground_state": {"method": "r²SCAN", "program": "dft", "energy_above_hull_meV_per_atom": 256, "magnetic_order": "ferromagnetic", "kind_of_order_is_decided_in_this_method": false}, "notes_on_the_results": {"notes": ["With 2% less and more volume (steps of 0.02 in ln V), and the shape and atoms relaxed, in the same magnetic order, the pressure changes by +3.24 and −2.98 GPa, which is a bulk modulus of 155 GPa. Each 1% of volume changes a by 0.28% and c by 0.45%.", "The integral of the spin density's size, which is 0.69 μB per atom, changes by −1.65% when squeezed and by +1.62% when stretched, so d ln m/d ln V is 0.82. The net moment changes by −0.015 and +0.013 μB per formula unit.", "The remaining notes are on the crystal's structure and ground state.", "The magnetic order is undecided, since the lowest states are too close to rank with confidence."]}, "run_times": {"this_property": ["r²SCAN relaxation in a fixed cell, 5 runs (5 atoms, 1,600 k-points, spin-polarised): from 5 s (1 step) to 33 s (3 steps) on 16 vCPUs, summing to 91 s."]}}